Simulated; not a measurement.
{"formula": "LaCo2Ni", "space_group": "R3m", "property": "relaxed structure and formation energy", "method": {"name": "r²SCAN", "program": "dft", "known_error": "On magnetic metals in our tests, it missed measured formation enthalpies by 0.08 eV per atom and volumes by 2% on average. Its competing phases and elements may have used any of our builds. Put on one zero, their energies agreed within 0.13 meV per atom in nine of ten, but about one magnetic run in fifty ended in another state."}, "notes": ["A learned potential took the relaxation's first steps, and DFT finished it. No distortion of lower symmetry was looked for, except any that an order of spins or orbitals brings, so the crystal may be unstable against one.", "The hull is built from a list of measured and predicted phases of these elements, in the same method. Most of those were relaxed by a learned potential and then loosely by DFT, which in a few left the potential's cell as it was.", "In our tests the cohesive energies of 22 transition metals missed by 0.4 eV per atom on average, and a compound carries its elements' errors in proportion.", "The states at the Fermi level are averaged over about 0.1 eV.", "A label such as Co1 counts that element's sites, in the structure's order.", "The formation energy is relative to double hcp La, ferromagnetic fcc Co (lower in r²SCAN than its usual form) and ferromagnetic fcc Ni.", "Our list of phases has no other structure of this formula, so none was compared.", "r²SCAN puts the magnetic metals Cr, Fe and Co too low in energy beside many of their compounds, so one that has been made can seem unstable, most of all where that element is among its competing phases. In our tests, the formation energies of CoSb, Co₂P, Zr₂Co, HfCo₂, FeGe, FeSi and Cr₃Si lay about 0.1 to 0.2 eV per atom above measured ones, but those of Pt's alloys with Cr or Fe (CrPt₃, FePt, FePt₃ and Fe₃Pt) lay about as far below.", "r²SCAN can give a metal moments that are too large, or that the real one lacks, and can choose the wrong order."], "structure": {"cell": {"a": 4.066, "c": 14.774}, "sites": [["La", "3a", 0, 0, 0], ["Co", "3a", 0, 0, 0.1877], ["Co", "3a", 0, 0, 0.502], ["Ni", "3a", 0, 0, 0.8079]], "relaxed_in": "r²SCAN", "before_relaxation": {"source": "a calculated one from the Alexandria database", "space_group": "R3m", "cell": {"a": 4.086, "c": 14.647}, "sites": [["La", "3a", 0, 0, 0], ["Co", "3a", 0, 0, 0.1874], ["Co", "3a", 0, 0, 0.5046], ["Ni", "3a", 0, 0, 0.8068]]}}, "values": {"formation_energy_eV_per_atom": -0.07, "energy_above_hull_meV_per_atom": 62, "cohesive_energy_eV_per_atom": 4.58, "band_gap_eV": 0.0, "states_at_fermi_level_per_eV_per_atom": 1.12, "unenhanced_sommerfeld_coefficient_mJ_per_K2_per_mol_of_atoms": 2.64, "density_g_per_cm3": 7.43, "volume_Å3_per_atom": 17.63, "magnetic_order": "antiferromagnetic", "kind_of_order_is_decided_in_this_method": true, "net_moment_μB_per_formula_unit": 0.0, "dimensions_of_bonding": 3, "is_polar": true, "nearest_neighbours_Å": {"Co–Co": 2.36, "Co–Ni": 2.38, "La–Co": 2.77}, "neighbours": {"La": "10 Co (1 at 2.77 and 9 at 3.18 to 3.42 Å) and 4 Ni (1 at 2.84 and 3 at 3.14 Å)", "Co1": "3 Co at 2.36 Å, 3 Ni at 2.45 Å and 4 La (1 at 2.77 and 3 at 3.18 Å)", "Co2": "3 Co at 2.36 Å, 3 Ni at 2.38 Å and 6 La (3 at 3.38 and 3 at 3.42 Å) [icosahedron]", "Ni": "6 Co (3 at 2.38 and 3 at 2.45 Å) and 4 La (1 at 2.84 and 3 at 3.14 Å)"}, "lowest_mixture_of_other_formulas": [{"formula": "LaNi", "space_group": "Cmcm", "share_of_atoms": 0.5, "formation_energy_eV_per_atom": -0.264, "structure_is_from": "the Materials Project"}, {"formula": "Co", "share_of_atoms": 0.5}], "energy_above_that_mixture_meV_per_atom": 62}, "run_times": {"relaxation_and_ground_state": ["The learned potential PET-OMat, first guess at the structure, which DFT may not use (4 atoms): 9 s on 4 vCPUs (AMD EPYC).", "r²SCAN single point, 10 runs: from 5 s (4 atoms, 675 k-points, light settings) to 22 s (8 atoms, 392 k-points, spin-polarised, light settings) on 4 vCPUs, summing to 2.1 min.", "r²SCAN single point, 6 runs (spin-polarised): from 19 s (8 atoms, 350 k-points, light settings) to 64 s (16 atoms, 256 k-points, light settings) on 16 vCPUs, summing to 3.5 min.", "r²SCAN relaxation (4 atoms, 675 k-points, spin-polarised, 6 steps): 43 s on 4 vCPUs (Intel Xeon).", "r²SCAN relaxation, 4 runs (spin-polarised): from 17 s (8 atoms, 338 k-points, 5 steps) to 39 s (4 atoms, 4,000 k-points, 6 steps) on 16 vCPUs (AMD EPYC), summing to 2.1 min.", "r²SCAN single point with band energies (8 atoms, 2,000 k-points, bands at 208 k-points, spin-polarised): 46 s on 16 vCPUs (AMD EPYC).", "Together these used 1.9 vCPU-hours."]}}